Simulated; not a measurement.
{"formula": "C8H10CuN8O6", "space_group": "P-1", "property": "refractive index and optical absorption", "method": {"name": "r²SCAN+rVV10 by independent particles, moved to HSE06's gap, without excitons, local fields, phonons or spin–orbit coupling", "program": "dft", "known_error": "We have no test on magnets, and in our tests on 54 other crystals with direct gaps over 1.2 eV, it missed the refractive index measured below the gap by 3% on average."}, "notes": ["In a magnet one shift for all transitions is crude, and those within an ion's own shell, which colour many such crystals, are missing. Local fields, which are strong in a molecule or a molecular ion, would lower the index most along its bonds, and can halve the birefringence, though they hardly changed a carbonate's.", "The onsets share the error of HSE06's gap. In our tests on nine magnetic oxides of copper, HSE06's gap was always wider than the measured one, by 1.4 eV on average.", "Coordinates of k are in the reciprocal axes of the conventional cell.", "The remaining notes are on the crystal's structure and ground state.", "Without a U, the gap in r²SCAN+rVV10 of a compound with moments on an open d shell can be several times too narrow.", "r²SCAN+rVV10 can choose the wrong magnetic order, or give one to a crystal that really has none."], "caution": "Some of these results are doubtful; see the notes after them.", "structure": {"cell": {"a": 5.621, "b": 7.015, "c": 8.804, "alpha": 80.41, "beta": 82.1, "gamma": 69.49}, "sites": [["Cu", "1a", 0, 0, 0], ["C", "2i", -0.0059, 0.6737, 0.6453], ["C", "2i", 0.0503, 0.2374, 0.2205], ["C", "2i", 0.1723, 0.7212, 0.5344], ["C", "2i", 0.2374, 0.9318, 0.6849], ["O", "2i", 0.1152, 0.7134, 0.1067], ["O", "2i", 0.4504, 0.8072, 0.0541], ["O", "2i", 0.4797, 0.505, 0.1791], ["N", "2i", 0.0675, 0.8913, 0.8001], ["N", "2i", 0.2924, 0.8472, 0.552], ["N", "2i", 0.3565, 0.6716, 0.1137], ["N", "2i", 0.3556, 0.0607, 0.7004], ["H", "2i", 0.1048, 0.428, 0.3689], ["H", "2i", 0.1828, 0.2686, 0.1261], ["H", "2i", 0.2227, 0.6554, 0.4261], ["H", "2i", 0.3372, 0.1204, 0.7998], ["H", "2i", 0.4823, 0.09, 0.6116]], "relaxed_in": "r²SCAN+rVV10", "starting_structure": "a measured one from the Crystallography Open Database"}, "values": {"refractive_index_at_long_wavelengths": 1.75, "electronic_permittivity": 3.06, "refractive_index_at_589_nm": 1.79, "refractive_index_at_589_nm_by_polarisation": {"at 50° from a": 1.65, "at 22° from c": 1.79, "at 30° from b": 1.92}, "birefringence_at_long_wavelengths": 0.251, "birefringence_at_589_nm": 0.267, "abbe_number": 24, "onset_of_direct_absorption_at_1_per_μm_eV": 3.49, "onset_above_band_gap_eV": 0.21, "onset_of_direct_absorption_at_10_per_μm_eV": 4.3, "direct_absorption_at_589_nm_per_μm": 0, "efficiency_of_an_ideal_solar_cell_0.5_μm_thick_by_direct_absorption_percent": 1.0}, "ground_state": {"method": "r²SCAN+rVV10", "program": "dft", "energy_above_hull_meV_per_atom": 399, "magnetic_order": "ferromagnetic", "kind_of_order_is_decided_in_this_method": false}, "notes_on_the_results": {"notes": ["Every transition is moved up by 1.49 eV, which makes the least direct gap 3.29 eV, as in HSE06. That is also its band gap, to within 0.02 eV.", "The transition across r²SCAN+rVV10's least direct gap, at the zone-boundary point k = (0, 0, 0.5), is forbidden or nearly so: its Kane energy 2|p|²/m is under 0.01 eV. The first transition at that point whose mean Kane energy is 1 eV or more lies 1.74 eV higher.", "Some polarisation reaches 1 per μm at 3.34 eV, but from 3.76 to 4.24 eV none does, and only at 4.73 eV do they all. The first polarisation lies at 37° from b and the last at 36° from a, 55° apart. In between, the strongest absorption falls back to 0.00 per μm, at 3.90 eV.", "Up to 10 eV, the mean ε₂, smoothed by 0.1 eV, has 5 peaks, of which the lowest in energy and the most prominent are 1.5 at 4.4 eV, 2.8 at 5.1 eV, 4.6 at 6.6 eV and 4.3 at 7.2 eV.", "A weaker band lies below the main absorption, and the onset at 1 per μm may be either's.", "The remaining notes are on the crystal's structure and ground state.", "The magnetic order is undecided, since the lowest states are too close to rank with confidence."]}, "run_times": {"this_property": ["HSE06 single point with band energies (33 atoms, 24 k-points, bands at 6 k-points, spin-polarised): 43 s on 16 vCPUs (AMD EPYC).", "r²SCAN+rVV10 single point with independent-particle optics (33 atoms, 144 k-points, 148 bands, k·p interpolation between the k-points, spin-polarised): 95 s on 16 vCPUs (AMD EPYC).", "r²SCAN+rVV10 single point with independent-particle optics (33 atoms, 144 k-points, 1 k-point for the optics, 43 empty bands, spin-polarised): 74 s on 16 vCPUs (AMD EPYC).", "Together these used 57 vCPU-minutes."]}}